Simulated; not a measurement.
{"formula": "Ta5Ru", "space_group": "C2/m", "property": "Bader charges", "method": {"name": "r²SCAN, with Bader's analysis of the density", "program": "our DFT code", "known_error": "In our tests on over 100 crystals, our DFT code's and VASP's mean charges of an element differed by 0.01 e in the median, and by about 0.3 e at most, in perchlorates, where our DFT code's match a calculation with all the electrons."}, "notes": ["Sites are numbered by element in the order of the structure's list, and are given only where an element's atoms differ by 0.05 e or more.", "A Bader charge is not an oxidation state: in a salt it's usually smaller, and in an alloy it also counts how the atoms share the space.", "Our own script averages the atoms' charges, and gives any maximum of the density on a bond between two like atoms of a non-metal or metalloid to those atoms.", "Electrons between the atoms, as in an electride, count as an atom's unless the density has a maximum there.", "The values leave out spin–orbit coupling."], "values": {"mean_charges_e": {"Ta": 0.27, "Ru": -1.34}, "charges_of_unlike_sites_e": {"Ta1": 0.07, "Ta2": 0.3, "Ta3": 0.33}, "mean_basin_volumes_Å3": {"Ta": 16.7, "Ru": 19.5}}, "structure": {"cell": {"a": 10.308, "b": 3.248, "c": 6.499, "beta": 109.02}, "sites": [["Ta", "2a", 0, 0, 0], ["Ta", "4i", 0.3357, 0, 0.1727], ["Ta", "4i", 0.3379, 0, 0.664], ["Ru", "2c", 0, 0, 0.5]], "relaxed_in": "r²SCAN", "starting_structure": "a calculated one from the Alexandria database"}, "ground_state": {"method": "r²SCAN", "program": "our DFT code", "energy_above_hull_meV_per_atom": 0, "magnetic_order": "none"}, "run_times": {"this_property": ["Our DFT code, r²SCAN single point with Bader charges (6 atoms, 972 k-points): 43 s on 4 vCPUs (AMD EPYC)."]}}